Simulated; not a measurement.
{"formula": "Mg2ZnF6", "space_group": "P-3m1", "property": "orbital make-up of the electronic states", "method": {"name": "r²SCAN, with Löwdin's projections of the states", "program": "our DFT code", "known_error": "In our tests on 61 crystals, our DFT code and VASP agreed within 0.05 eV on a centre and 1 point on a share nine times in ten, but another choice of orbitals often changes a share by 10 to 60% of itself, and typically moves a centre by 0.1 eV, or by 0.3 for an early metal's d and 0.7 for a metal's p."}, "notes": ["Our DFT code projects the states on free atoms' orbitals, made orthogonal by Löwdin's method, and our own script averages over energy, so counts and shares are approximate.", "A shell's centre is the mean energy of the middle 80% of its filled states, over all its element's atoms, and its marks are the means around their 10% and 90% points. Its count includes its share of the bonds, so a formally empty shell has one too.", "What a shell has below the lowest energy that is counted, as in the 2s bands of N, O and F, is left out, so its count can be short.", "In our tests against measurement (in arXiv:1505.05245 and arXiv:2007.11150), r²SCAN put the d states of Zn and Cd 1.6 to 3.2 eV too high.", "Energies are from the valence-band top, and states are counted down to −12 eV, or −17 for Zn 3d. A shell may have gaps between its marks, so its centre is a mean and needn't be a level. Weight in a distant band can pull a mark far out, and the centre too.", "The shares of the highest filled and the lowest empty state are means over any states that are degenerate with them. Those within 0.3 eV can differ, since a flatter band nearby can outweigh that state.", "The remaining notes are on the crystal's structure and ground state.", "The gap of a halide in r²SCAN is typically 25 to 35% too narrow, by our tests."], "caution": "Some of these results are doubtful; see the notes after them.", "structure": {"cell": {"a": 8.958, "c": 4.358}, "sites": [["Mg", "6g", 0.3389, 0, 0], ["Zn", "1a", 0, 0, 0], ["Zn", "2d", "1/3", "2/3", 0.4975], ["F", "6i", 0.1155, 0.8845, 0.7831], ["F", "6i", 0.2225, 0.7775, 0.2415], ["F", "6i", 0.4454, 0.5546, 0.7607]], "relaxed_in": "r²SCAN", "starting_structure": "a calculated one from the Alexandria database"}, "values": {"filled_shells": {"Zn 3d": {"electrons_per_atom": 10.0, "centre_eV": -2.49, "lower_mark_eV": -4.0, "upper_mark_eV": -0.4}, "F 2p": {"electrons_per_atom": 5.8, "centre_eV": -2.16, "lower_mark_eV": -3.9, "upper_mark_eV": -0.7}}, "shares_within_0.3_eV_of_the_valence_band_top_percent": {"F 2p": 63, "Zn 3d": 36, "the rest": 1}, "shares_within_0.3_eV_of_the_conduction_band_bottom_percent": {"F 2p": 5, "the rest": 95}, "shares_of_the_highest_filled_state_percent": {"F 2p": 65, "Zn 3d": 34, "the rest": 1}, "shares_of_the_lowest_empty_state_percent": {"F 2p": 3, "the rest": 97}}, "ground_state": {"method": "r²SCAN", "program": "our DFT code", "energy_above_hull_meV_per_atom": 72, "magnetic_order": "none"}, "notes_on_the_results": {"notes": ["The rest of the states lies in shells that aren't named, such as most elements' outer s, or in no orbital, as between the atoms. At the conduction-band bottom it is so large that the named shells are a poor description. Most metals' empty p shells aren't projected on, so their neighbours' counts and shares take in part of that weight."]}, "run_times": {"this_property": ["Our DFT code, r²SCAN single point with density of states (27 atoms, 96 k-points, 637-point k-mesh for the density of states): 22 s on 16 vCPUs (AMD EPYC)."]}}